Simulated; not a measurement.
{"formula": "Fr3YF7", "space_group": "Cm", "property": "refractive index and optical absorption", "method": {"name": "r²SCAN by independent particles, moved to HSE06's gap, without excitons, local fields, phonons or spin–orbit coupling", "program": "dft", "known_error": "We have no test on magnets, and in our tests on 54 other crystals with direct gaps over 1.2 eV, it missed the refractive index measured below the gap by 3% on average."}, "notes": ["Spin–orbit coupling, which is left out, narrows the band gap by an estimated 0.07 eV, and may move the onsets by as much.", "The onsets share the error of HSE06's gap. We have no test on such magnets, and in our tests on 44 magnetic insulators of 3d metals HSE06 missed the measured gap by 0.7 eV on average.", "Coordinates of k are in the reciprocal axes of the conventional cell.", "The remaining notes are on the crystal's structure and ground state.", "Nearly all the compounds of Fr from which the hull is built are copies of like elements' compounds, so a missing competing phase is likelier than usual.", "Where the moments lie on non-metals, the gap in r²SCAN can be far narrower than a hybrid functional's.", "r²SCAN can choose the wrong magnetic order, or give one to a crystal that really has none."], "caution": "Some of these results are doubtful; see the notes after them.", "structure": {"cell": {"a": 10.014, "b": 10.358, "c": 6.847, "beta": 132.32}, "sites": [["Fr", "2a", 0, 0, 0], ["Fr", "4b", 0.028, 0.2619, 0.5275], ["Y", "2a", 0.4752, 0, -0.0258], ["F", "2a", 0.2118, 0, 0.5779], ["F", "2a", 0.3574, 0, 0.1485], ["F", "2a", 0.6405, 0, 0.8749], ["F", "4b", 0.2258, 0.4063, 0.387], ["F", "4b", 0.4412, 0.2101, 0.9162]], "relaxed_in": "r²SCAN", "starting_structure": "a guess, made by putting other elements into another crystal's structure, with its cell estimated from like compounds, by learned potentials and a fit to DFT's volumes"}, "values": {"refractive_index_at_long_wavelengths": 1.54, "electronic_permittivity": 2.37, "refractive_index_at_589_nm": 1.57, "refractive_index_at_589_nm_by_polarisation": {"at 17° from c": 1.52, "at 59° from a": 1.55, "along b": 1.63}, "birefringence_at_long_wavelengths": 0.087, "birefringence_at_589_nm": 0.111, "abbe_number": 18, "onset_of_direct_absorption_at_1_per_μm_eV": 3.01, "onset_above_band_gap_eV": 0.12, "onset_of_direct_absorption_at_10_per_μm_eV": 3.32, "direct_absorption_at_589_nm_per_μm": 0, "efficiency_of_an_ideal_solar_cell_0.5_μm_thick_by_direct_absorption_percent": 4.4}, "ground_state": {"method": "r²SCAN", "program": "dft", "energy_above_hull_meV_per_atom": 19, "magnetic_order": "ferromagnetic", "kind_of_order_is_decided_in_this_method": false}, "notes_on_the_results": {"notes": ["Every transition is moved up by 1.70 eV, which makes the least direct gap 2.89 eV, as in HSE06. That is also its band gap.", "The transition across r²SCAN's least direct gap, at the zone-boundary point k = (0, 1, 0), is weak: its Kane energy 2|p|²/m is 0.02 eV, as a mean over polarisations. The first transition at that point whose mean Kane energy is 1 eV or more lies 2.25 eV higher.", "Some polarisation reaches 1 per μm at 2.92 eV, and at 3.14 eV all of them do, a spread of 0.22 eV. The first polarisation lies at 64° from c and the last at 23° from c, 86° apart.", "Up to 10 eV, the mean ε₂, smoothed by 0.1 eV, has peaks of 0.71 at 3.3 eV, 0.87 at 5.3 eV and 0.82 at 5.8 eV.", "Sunlight (AM1.5G) offers 2.5 mA/cm² above the band gap of 2.89 eV, of which a film 500 nm thick on a mirror, with no reflection at its front, absorbs 1.9. With only the radiative loss of a perfect absorber with that gap, a film's efficiency would be 4.4%. That is as uncertain as the absorption near the edge.", "The shift exceeds the gap that it corrects, so the strength of the absorption near the edge is uncertain. Where that absorption is strong, the index is uncertain too, even at long wavelengths. In a magnet one shift for all transitions is crude, and those within an ion's own shell, which colour many such crystals, are missing.", "The remaining notes are on the crystal's structure and ground state.", "The magnetic order is undecided, since the lowest states are too close to rank with confidence.", "The gap depends on the order: in r²SCAN and on the same k-points, another state, with opposed spins and no net moment, has a gap that is 0.06 eV wider."]}, "run_times": {"this_property": ["HSE06 single point with band energies (11 atoms, 3×3×3 k-mesh, bands at 6 k-points, spin-polarised): 27 s on 32 vCPUs (Intel Xeon).", "r²SCAN single point with independent-particle optics, 2 runs (11 atoms, 150 k-points, spin-polarised): 40 s (1 k-point for the optics, 22 empty bands) and 6.3 min (54 empty bands, k·p interpolation between the k-points) on 16 vCPUs.", "Together these used 2.1 vCPU-hours."]}}